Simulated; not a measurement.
{"formula": "CoNi3Ga4", "space_group": "I4/mmm", "property": "electric field gradients and quadrupole couplings", "method": {"name": "r²SCAN", "program": "our DFT code", "known_error": "In our tests on 74 crystals, none a known magnet or with a U, 83 quadrupole couplings lay typically 10% from the measured ones, but small ones can be far off, and in four salts with nearly degenerate d orbitals Fe's Mössbauer splittings were mostly 1.6 to 3 times too large."}, "notes": ["The gradients are for atoms at rest. Vzz is the tensor's principal value of largest size. A coupling is the size of eQVzz/h, for the isotope's tabulated quadrupole moment Q (Stone, IAEA, INDC(NDS)-0833, 2021). A site's number counts its element's sites in the structure's order.", "The gradients are those of the magnetic state, whose order, uneven filling of the orbitals or slight distortion can give a site a gradient or an asymmetry that the structure's symmetry forbids. Where it makes a site's atoms differ, the largest is given. An NQR line leaves out the hyperfine field of that order, which would split it.", "The remaining notes are on the crystal's structure and ground state.", "r²SCAN puts the magnetic metals Cr, Fe and Co too low in energy beside many of their compounds, so one that has been made can seem unstable, most of all where that element is among its competing phases.", "r²SCAN can give a metal moments that are too large, or that the real one lacks, and can choose the wrong order."], "caution": "Some of these results are doubtful; see the notes after them.", "values": {"sites": {"Co": {"Vzz_1e21_V_per_m2": null}, "Ni1": {"Vzz_1e21_V_per_m2": -0.72, "asymmetry": 0.0, "isotope": "61Ni", "quadrupole_coupling_size_MHz": 2.81, "highest_NQR_line_MHz": 1.4}, "Ni2": {"Vzz_1e21_V_per_m2": null}, "Ga": {"Vzz_1e21_V_per_m2": 0.76, "asymmetry": 0.95, "Vzz_axis": "at right angles to c", "isotope": "69Ga", "quadrupole_coupling_size_MHz": 3.16, "highest_NQR_line_MHz": 1.8}}}, "structure": {"cell": {"a": 4.062, "c": 11.583}, "sites": [["Co", "2a", 0, 0, 0], ["Ni", "2b", 0, 0, 0.5], ["Ni", "4e", 0, 0, 0.2475], ["Ga", "8g", 0, 0.5, 0.1251]], "relaxed_in": "r²SCAN", "starting_structure": "a calculated one from the Alexandria database"}, "ground_state": {"method": "r²SCAN", "program": "our DFT code", "energy_above_hull_meV_per_atom": 46, "magnetic_order": "antiferromagnetic"}, "notes_on_the_results": {"notes": ["In 10²¹ V/m², Vzz comes out as −0.2 (asymmetry 0.00) at Co and +0.1 (asymmetry 0.00) at Ni2. That isn't given as a value, since it changes much with the k-points.", "By Löwdin's projections, Ga's p orbital along the axis of Vzz holds 0.83 electrons, and the two across it 0.83 each on average. These counts move charge from anions to cations, so they compare only between sites with like neighbours, and to about 0.03 electron. In our tests an imbalance of under 0.2 electron followed the gradient poorly.", "The gradient at Ni1 is less sure than the known error says. In our repeats of gradients over 0.3 × 10²¹ V/m² that passed our other checks, our DFT code's and VASP's sizes differed by over a quarter at 17 of 48 sites of Ni and 12 of 44 of Ir, against 4% of all others.", "At Ni1, a coarser mesh of k-points may change the gradient by up to a quarter, or by 0.04 × 10²¹ V/m² where it is small.", "Where the asymmetry is near 1, Vzz's sign and axis say little."]}, "run_times": {"this_property": ["Our DFT code, r²SCAN single point with electric field gradients, 2 runs (16 atoms, spin-polarised): 26 s (432 k-points) and 51 s (968 k-points) on 16 vCPUs (AMD EPYC).", "Our DFT code, r²SCAN single point (16 atoms, 432 k-points, spin-polarised): 32 s on 16 vCPUs (AMD EPYC).", "Together these used 29 vCPU-minutes."]}}